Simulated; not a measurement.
{"formula": "C11H12O7S", "space_group": "P2_1/m", "property": "Bader charges", "method": {"name": "r²SCAN+rVV10, with Bader's analysis of the density", "program": "our DFT code", "known_error": "In our tests on over 100 crystals, our DFT code's and VASP's mean charges of an element differed by 0.01 e in the median, and by about 0.3 e at most, in perchlorates, where our DFT code's match a calculation with all the electrons."}, "notes": ["Sites are numbered by element in the order of the structure's list, and are given only where an element's atoms differ by 0.05 e or more.", "A Bader charge is not an oxidation state: in a salt it's usually smaller, and in an alloy it also counts how the atoms share the space.", "Our own script averages the atoms' charges, and gives any maximum of the density on a bond between two like atoms of a non-metal or metalloid to those atoms.", "The remaining notes are on the crystal's structure and ground state.", "In a crystal of molecules, the gap in r²SCAN+rVV10 was typically 35 to 45% narrower than by G₀W₀ in our tests."], "values": {"mean_charges_e": {"C": 0.42, "H": 0.24, "O": -1.25, "S": 1.26}, "charges_of_unlike_sites_e": {"C1": 1.68, "C2": -0.02, "C3": 0.01, "C4": 1.69, "C5": 0.01, "C6": 0.0, "C7": -0.01, "C8": 0.0, "C9": 1.67, "C10": -0.21, "H1": 0.66, "H2": 0.11, "H3": 0.1, "H4": 0.67, "H5": 0.14, "H6": 0.66, "H7": 0.11, "H8": 0.1, "H9": 0.09, "O1": -1.22, "O2": -1.23, "O3": -1.25, "O4": -1.23, "O5": -1.24, "O6": -1.27, "O7": -1.33}, "mean_basin_volumes_Å3": {"C": 8.9, "H": 4.5, "O": 17.8, "S": 17.4}}, "structure": {"cell": {"a": 8.612, "b": 6.501, "c": 10.589, "beta": 96.73}, "sites": [["C", "2e", 0.0164, 0.25, 0.2926], ["C", "2e", 0.0821, 0.25, 0.5285], ["C", "2e", 0.1317, 0.25, 0.4078], ["C", "2e", 0.1473, 0.25, 0.7667], ["C", "2e", 0.1934, 0.25, 0.6357], ["C", "2e", 0.2904, 0.25, 0.3946], ["C", "2e", 0.3519, 0.25, 0.6214], ["C", "2e", 0.4012, 0.25, 0.5012], ["C", "2e", 0.571, 0.25, 0.4877], ["C", "4f", 0.3651, 0.5436, 0.1146], ["H", "2e", -0.0058, 0.25, 0.111], ["H", "2e", 0.3282, 0.25, 0.3011], ["H", "2e", 0.4375, 0.25, 0.7045], ["H", "2e", 0.7116, 0.25, 0.3596], ["H", "2e", 0.9582, 0.25, 0.5392], ["H", "2e", 0.9644, 0.25, 0.8566], ["H", "4f", 0.3221, 0.5656, 0.2066], ["H", "4f", 0.3186, 0.0961, 0.0681], ["H", "4f", 0.4928, 0.5446, 0.1243], ["O", "2e", -0.0058, 0.25, 0.7679], ["O", "2e", 0.0797, 0.25, 0.1856], ["O", "2e", 0.2421, 0.25, 0.8623], ["O", "2e", 0.5977, 0.25, 0.3668], ["O", "2e", 0.6733, 0.25, 0.5774], ["O", "2e", 0.8743, 0.25, 0.2947], ["O", "2e", 0.8814, 0.25, 0.9867], ["S", "2e", 0.7038, 0.25, 0.9881]], "relaxed_in": "r²SCAN+rVV10", "starting_structure": "a measured one from the Crystallography Open Database"}, "ground_state": {"method": "r²SCAN+rVV10", "program": "our DFT code", "energy_above_hull_meV_per_atom": 168, "magnetic_order": "none"}, "notes_on_the_results": {"notes": ["The remaining notes are on the crystal's structure and ground state.", "Its volume ends 8% smaller than in the measured structure from which it began. The calculation leaves out thermal and zero-point expansion."]}, "run_times": {"this_property": ["Our DFT code, r²SCAN+rVV10 single point with Bader charges (62 atoms, 72 k-points): 40 s on 16 vCPUs (Intel Xeon)."]}}